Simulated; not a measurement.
{"formula": "BaCu3Ga", "space_group": "Imma", "property": "orbital make-up of the electronic states", "method": {"name": "r²SCAN, with Löwdin's projections of the states", "program": "our DFT code", "known_error": "In our tests on 61 crystals, our DFT code and VASP agreed within 0.05 eV on a centre and 1 point on a share nine times in ten, but another choice of orbitals often changes a share by 10 to 60% of itself, and typically moves a centre by 0.1 eV, or by 0.3 for an early metal's d and 0.7 for a metal's p."}, "notes": ["Our DFT code projects the states on free atoms' orbitals, made orthogonal by Löwdin's method, and our own script averages over energy, so counts and shares are approximate.", "A shell's centre is the mean energy of the middle 80% of its filled states, over all its element's atoms, and its marks are the means around their 10% and 90% points. Its count includes its share of the bonds, so a formally empty shell has one too.", "Energies are from the Fermi level, and states are counted down to −12 eV, or −17 for Ba 5p, Ga 4s and Ga 4p. A shell may have gaps between its marks, so its centre is a mean and needn't be a level. Weight in a distant band can pull a mark far out, and the centre too.", "Densities of states are of both spins, and are converged to about 5%, except beside narrow peaks and in dips. Those at the Fermi level are averaged over about 0.1 eV, so beside a steep edge they take in its tail.", "The rest of the states lies in shells that aren't named, such as most elements' outer s, or in no orbital, as between the atoms. Most metals' empty p shells aren't projected on, so their neighbours' counts and shares take in part of that weight.", "The empty d shell of Ba is projected on for the shares, and not for the counts.", "The d shell of Ba is wide enough to take in part of the neighbours' states, so its weight at the Fermi level can be too high.", "These states are calculated without spin–orbit coupling, which would split Ba 5p."], "structure": {"cell": {"a": 5.741, "b": 9.126, "c": 7.696}, "sites": [["Ba", "4e", 0, 0.25, 0.4143], ["Cu", "4e", 0, 0.25, 0.8829], ["Cu", "8g", 0.25, 0.5659, 0.25], ["Ga", "4a", 0, 0, 0]], "relaxed_in": "r²SCAN", "starting_structure": "a calculated one from the Alexandria database"}, "values": {"filled_shells": {"Ba 5p": {"electrons_per_atom": 6.0, "centre_eV": -13.78, "lower_mark_eV": -14.1, "upper_mark_eV": -13.3}, "Cu 3d": {"electrons_per_atom": 9.8, "centre_eV": -3.02, "lower_mark_eV": -4.0, "upper_mark_eV": -2.3}, "Ga 4s": {"electrons_per_atom": 1.5, "centre_eV": -6.64, "lower_mark_eV": -8.2, "upper_mark_eV": -1.9}, "Ga 4p": {"electrons_per_atom": 3.1, "centre_eV": -2.45, "lower_mark_eV": -5.4, "upper_mark_eV": -0.3}}, "states_at_the_fermi_level_per_eV_per_atom": 0.38, "mean_states_per_eV_per_atom_in_ranges_from_the_fermi_level": {"−1.5 to 0 eV": 0.42, "−0.3 to 0 eV": 0.46, "0 to 0.3 eV": 0.4, "0 to 1.5 eV": 0.4}, "shares_at_the_fermi_level_percent": {"Ga 4p": 31, "Ba 5d": 29, "Cu 3d": 15, "Ga 4s": 2, "the rest": 23}, "states_at_the_fermi_level_per_eV_per_atom_of_its_element": {"Ba 5d": 0.56, "Cu 3d": 0.093, "Ga 4s": 0.041, "Ga 4p": 0.6}}, "ground_state": {"method": "r²SCAN", "program": "our DFT code", "energy_above_hull_meV_per_atom": 67, "magnetic_order": "none"}, "notes_on_the_results": {"notes": ["Within 1.5 eV of the Fermi level the density of states, per eV and atom and averaged over about 0.1 eV, is highest (0.49) at +0.55 eV. Within 1.5 eV of the Fermi level it is lowest (0.28) at −1.40 eV."]}, "run_times": {"this_property": ["Our DFT code, r²SCAN single point with density of states, 2 runs (10 atoms, 7×7×7 k-mesh, 14×14×14 k-mesh for the density of states): 45 to 53 s each on 16 vCPUs.", "Of these, the runs added for the analysis of the shells (methods run: r²SCAN) used 14 vCPU-minutes.", "Of these, the runs added for the analysis of the Fermi level (methods run: r²SCAN) used 12 vCPU-minutes.", "A calculation may also rest on runs that weren't added for it."]}}